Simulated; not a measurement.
{"material": "amorphous Al₀.₇Y₀.₃O₁.₅ on Si", "family": "amorphous insulators on silicon, germanium and other cubic channels", "design": {"channel": "Si", "host": "Al", "guest": "Y", "share": 0.3, "nitrogen": 0}, "what": "one periodic stack of amorphous Al₀.₇Y₀.₃O₁.₅ and Si(001), with two interfaces", "formula": "Al35Y15O91Si88", "method": "A stack is periodic, with two abrupt interfaces on Si(001), and has no native oxide, interlayer, hydrogen or fixed charge. The insulator has just enough extra anions to take the electrons of the faces' cut bonds. The insulator was melted and quenched between the faces by the learned potential PET-MAD, with every mass set to 25 u, under restraints that keep the channel whole, its back bonds free of anions, the anions apart and the film unpolarised. Then r²SCAN relaxed it for up to about eight steps at one k-point, with the channel's inner planes held, and lined up the two sides by the potentials at their atoms. The insulator's edges are medians over 6 cells of the glass alone, which PET-MAD quenched and r²SCAN relaxed. They are from PBE0 with 1/ε∞ of exact exchange, in one snapshot of PET-MAD's zero-point and 300 K vibrations. The channel's edges are HSE06's at r²SCAN's lattice, with the valence edge raised as spin–orbit coupling raises r²SCAN's. The code is our DFT code, but for the channel's lattice and spin–orbit shift and the glass's ε∞, which are VASP's.", "check_against_measurements": {"summary": "This method failed its check, against internal photoemission from one group on 12 channels and photoemission from seven groups on silicon. Between channels, a change in the insulator's conduction edge over the channel's valence edge was 0.68 eV off (root mean square), where 0.5 was allowed and predicting no change gives 0.70. A change of insulator was 0.69 eV off for electrons, against 0.64, and 0.87 for holes, against 0.92. Without silica, both were about twice as far off as predicting no change. Against internal photoemission, the conduction edges of insulators other than silica lay 0.5 eV too low on silicon, on average, and 0.5 eV too high on germanium. Barriers for holes were 0.7 eV too high on average, and Al₂O₃'s and HfO₂'s on silicon 0.9 to 2.3 eV too high. Nine of the alloy channels weren't compared, SiGe among them. The channel's gap, which the barrier for electrons subtracts, is unchecked, as are the density, the permittivity and the bonds.", "properties": {}}, "caveats": ["The potential feels no long-range field, and it sets where the ions near the interface end up, and so the interface's dipole. Melting eight pairs again in r²SCAN moved their mean barriers by up to 0.7 eV, and the standard errors leave that out.", "A stack has a gap if r²SCAN gives it over 0.3 eV at its one k-point. The others are averaged in, and the mean is unsound if they are the majority.", "By our own rule, a cell is partly crystallised if its cations' strongest Bragg peak is over half a perfect crystal's. Glassy ones have 0.15 to 0.4 of it, and some lie between.", "The hybrid's gaps of these glasses can miss those of real films by about 2 eV either way. Silica's is 9.9 eV against a measured 8.9 (Afanas'ev and Stesmans, 2000)."], "why_null": "On silicon, melts by this potential put the conduction edges of Al₂O₃, AlN and ZrO₂ 0.9 to 1.7 eV below those from internal photoemission, so such melts' barriers are left null where the cations are mostly Al or mostly Zr.", "against_photoemission": "This very pair wasn't compared. In the check's Al₂O₃ on Si, the insulator's conduction edge over the channel's valence edge is 1.37 eV below the median of 4 series of measurements (whose values span 0.6 eV), and the barrier for holes is 1.87 eV above the median of 6 series of measurements (whose values span 1.0 eV). This design may miss by another amount.", "this_stack": {"electron_barrier_ev": null, "hole_barrier_ev": null, "r2scan_gap_at_one_k_point_ev": 1.184}, "mean_of_all_stacks": {"electron_barrier_ev": null, "hole_barrier_ev": null, "percent_with_a_gap": 100.0}, "partly_crystallised": false, "strongest_bragg_peak_of_the_cations": 0.158, "mean_atom_of_the_channel_faces": {"bonds_to_insulator_anions": 2.0, "bonds_to_insulator_cations": 0.0, "bonds_along_the_face": 0.0, "share_with_under_four_bonds": 0.0}, "largest_force_left_ev_angstrom": 0.071, "quench_ps": 13.8, "structure_from_learned_potential": {"lattice_angstrom": [[10.88, 0.0, 0.0], [0.0, 10.88, 0.0], [0.0, 0.0, 30.866]], "sites_fractional": [["Si", 0.0113, 0.0292, 0.4341], ["Si", 0.2198, 0.23, 0.4426], ["Si", 0.0174, 0.5292, 0.433], ["Si", 0.2213, 0.7342, 0.4396], ["Si", 0.5104, 0.0387, 0.4465], ["Si", 0.7284, 0.2362, 0.4433], ["Si", 0.5356, 0.517, 0.4504], ["Si", 0.7452, 0.7256, 0.4466], ["Si", 0.1259, 0.376, 0.3961], ["Si", 0.3724, 0.1329, 0.3981], ["Si", 0.1237, 0.88, 0.3949], ["Si", 0.3818, 0.6244, 0.4043], ["Si", 0.6254, 0.3801, 0.3995], ["Si", 0.8701, 0.1385, 0.3946], ["Si", 0.6255, 0.8802, 0.4063], ["Si", 0.8732, 0.6351, 0.3931], ["Si", 0.0002, 0.2561, 0.3512], ["Si", 0.2545, 0.0027, 0.3527], ["Si", 0.001, 0.7562, 0.3506], ["Si", 0.2581, 0.5021, 0.3549], ["Si", 0.4997, 0.2551, 0.3538], ["Si", 0.7472, 0.9982, 0.3552], ["Si", 0.5028, 0.7534, 0.3575], ["Si", 0.7501, 0.5003, 0.3528], ["Si", 0.125, 0.125, 0.3084], ["Si", 0.375, 0.375, 0.3084], ["Si", 0.125, 0.625, 0.3084], ["Si", 0.375, 0.875, 0.3084], ["Si", 0.625, 0.125, 0.3084], ["Si", 0.875, 0.375, 0.3084], ["Si", 0.625, 0.625, 0.3084], ["Si", 0.875, 0.875, 0.3084], ["Si", 0.0, 0.0, 0.2644], ["Si", 0.25, 0.25, 0.2644], ["Si", 0.0, 0.5, 0.2644], ["Si", 0.25, 0.75, 0.2644], ["Si", 0.5, 0.0, 0.2644], ["Si", 0.75, 0.25, 0.2644], ["Si", 0.5, 0.5, 0.2644], ["Si", 0.75, 0.75, 0.2644], ["Si", 0.125, 0.375, 0.2203], ["Si", 0.375, 0.125, 0.2203], ["Si", 0.125, 0.875, 0.2203], ["Si", 0.375, 0.625, 0.2203], ["Si", 0.625, 0.375, 0.2203], ["Si", 0.875, 0.125, 0.2203], ["Si", 0.625, 0.875, 0.2203], ["Si", 0.875, 0.625, 0.2203], ["Si", 0.0, 0.25, 0.1762], ["Si", 0.25, 0.0, 0.1762], ["Si", 0.0, 0.75, 0.1762], ["Si", 0.25, 0.5, 0.1762], ["Si", 0.5, 0.25, 0.1762], ["Si", 0.75, 0.0, 0.1762], ["Si", 0.5, 0.75, 0.1762], ["Si", 0.75, 0.5, 0.1762], ["Si", 0.125, 0.125, 0.1322], ["Si", 0.375, 0.375, 0.1322], ["Si", 0.125, 0.625, 0.1322], ["Si", 0.375, 0.875, 0.1322], ["Si", 0.625, 0.125, 0.1322], ["Si", 0.875, 0.375, 0.1322], ["Si", 0.625, 0.625, 0.1322], ["Si", 0.875, 0.875, 0.1322], ["Si", 0.0057, 0.9915, 0.0882], ["Si", 0.2454, 0.2547, 0.0904], ["Si", 0.0021, 0.4977, 0.0877], ["Si", 0.2536, 0.7476, 0.0861], ["Si", 0.5001, 0.0003, 0.0865], ["Si", 0.7513, 0.2467, 0.0868], ["Si", 0.5048, 0.4961, 0.0883], ["Si", 0.745, 0.7549, 0.0887], ["Si", 0.1267, 0.3733, 0.0426], ["Si", 0.367, 0.1311, 0.0477], ["Si", 0.1273, 0.8676, 0.04], ["Si", 0.3889, 0.6253, 0.0436], ["Si", 0.6222, 0.3676, 0.0418], ["Si", 0.877, 0.1128, 0.0457], ["Si", 0.6273, 0.8788, 0.0405], ["Si", 0.8685, 0.6225, 0.048], ["Si", 0.0146, 0.2209, 0.0033], ["Si", 0.2306, 0.0276, 0.0018], ["Si", 0.9713, 0.7554, 0.0015], ["Si", 0.2819, 0.4797, 0.0034], ["Si", 0.4726, 0.2605, 0.9998], ["Si", 0.7779, 0.978, 0.9958], ["Si", 0.5295, 0.7313, 0.9963], ["Si", 0.7295, 0.5178, 0.0025], ["Y", 0.3861, 0.6344, 0.7657], ["Al", 0.1371, 0.5477, 0.7948], ["O", 0.0592, 0.2209, 0.7613], ["O", 0.339, 0.2545, 0.9052], ["Al", 0.7471, 0.3605, 0.851], ["Y", 0.187, 0.3167, 0.5511], ["O", 0.763, 0.6681, 0.7164], ["O", 0.689, 0.7157, 0.6419], ["O", 0.263, 0.2535, 0.6794], ["Al", 0.8293, 0.3305, 0.9305], ["O", 0.2807, 0.0483, 0.8774], ["O", 0.5123, 0.4053, 0.5884], ["O", 0.8075, 0.8916, 0.688], ["O", 0.5967, 0.3941, 0.8288], ["O", 0.4152, 0.8315, 0.7608], ["O", 0.2973, 0.4991, 0.5527], ["Y", 0.5006, 0.3713, 0.6608], ["Al", 0.35, 0.6241, 0.6678], ["Y", 0.731, 0.6845, 0.5644], ["O", 0.0317, 0.8855, 0.5425], ["O", 0.2795, 0.9282, 0.6782], ["O", 0.0454, 0.4413, 0.694], ["O", 0.4194, 0.8191, 0.8578], ["Al", 0.1258, 0.6198, 0.9275], ["Al", 0.038, 0.3876, 0.8595], ["O", 0.789, 0.4802, 0.5554], ["Al", 0.7623, 0.0994, 0.8013], ["Y", 0.6558, 0.8043, 0.7589], ["O", 0.1155, 0.2476, 0.8559], ["O", 0.347, 0.6863, 0.6162], ["O", 0.5066, 0.1755, 0.9593], ["O", 0.0893, 0.2574, 0.6233], ["O", 0.6323, 0.0631, 0.7694], ["Y", 0.0002, 0.8598, 0.7893], ["Y", 0.6389, 0.2951, 0.5515], ["O", 0.0212, 0.4408, 0.8058], ["O", 0.1864, 0.8568, 0.8267], ["O", 0.3333, 0.8952, 0.5604], ["O", 0.796, 0.8293, 0.8056], ["O", 0.2362, 0.1269, 0.8005], ["O", 0.5685, 0.6406, 0.7933], ["Al", 0.0993, 0.5963, 0.7137], ["Al", 0.1665, 0.379, 0.6561], ["Y", 0.9229, 0.381, 0.6095], ["Al", 0.6622, 0.1003, 0.906], ["O", 0.2621, 0.613, 0.8239], ["O", 0.1104, 0.4832, 0.6105], ["O", 0.4579, 0.1598, 0.8327], ["O", 0.2496, 0.7963, 0.486], ["Al", 0.1929, 0.8323, 0.5352], ["O", 0.8168, 0.7493, 0.4943], ["O", 0.7404, 0.5376, 0.8631], ["Al", 0.8564, 0.7403, 0.6699], ["Al", 0.5897, 0.5568, 0.8423], ["O", 0.4774, 0.2997, 0.7523], ["O", 0.5501, 0.1063, 0.5595], ["Al", 0.7888, 0.8819, 0.8596], ["Y", 0.2047, 0.0907, 0.6362], ["O", 0.2253, 0.4934, 0.7491], ["O", 0.8721, 0.8599, 0.9837], ["O", 0.2383, 0.5437, 0.9582], ["Al", 0.9011, 0.0134, 0.7127], ["O", 0.764, 0.9142, 0.5496], ["O", 0.5528, 0.8867, 0.6958], ["O", 0.1203, 0.627, 0.4505], ["O", 0.8605, 0.1634, 0.6911], ["O", 0.6736, 0.8011, 0.8898], ["Al", 0.54, 0.1529, 0.7352], ["Al", 0.0258, 0.8105, 0.5949], ["O", 0.1145, 0.1172, 0.9866], ["O", 0.8906, 0.7363, 0.6084], ["O", 0.0457, 0.9329, 0.721], ["O", 0.1173, 0.1214, 0.4542], ["Al", 0.4379, 0.7818, 0.5824], ["O", 0.6769, 0.4523, 0.6686], ["O", 0.2891, 0.1402, 0.5728], ["Al", 0.4042, 0.9266, 0.7137], ["O", 0.7897, 0.4715, 0.9563], ["O", 0.7985, 0.2624, 0.8048], ["O", 0.0579, 0.6629, 0.7656], ["O", 0.3837, 0.3789, 0.9848], ["O", 0.3011, 0.9994, 0.9573], ["O", 0.2358, 0.6944, 0.6997], ["O", 0.9969, 0.6697, 0.9574], ["Al", 0.6511, 0.6022, 0.6824], ["O", 0.6453, 0.6341, 0.9824], ["O", 0.4786, 0.7842, 0.9517], ["Y", 0.3314, 0.4497, 0.8948], ["Al", 0.2227, 0.5857, 0.5922], ["Y", 0.1128, 0.9377, 0.8897], ["Al", 0.1344, 0.8413, 0.6833], ["Al", 0.457, 0.5117, 0.5483], ["O", 0.744, 0.0409, 0.9505], ["O", 0.0158, 0.7094, 0.6809], ["O", 0.5153, 0.4524, 0.499], ["O", 0.7692, 0.2954, 0.4916], ["O", 0.7079, 0.0237, 0.6297], ["O", 0.8933, 0.3702, 0.8806], ["O", 0.0105, 0.0205, 0.8366], ["O", 0.5937, 0.1964, 0.6827], ["Y", 0.2629, 0.271, 0.7498], ["Al", 0.2861, 0.2044, 0.8529], ["O", 0.5584, 0.8738, 0.6009], ["O", 0.3279, 0.3561, 0.8246], ["O", 0.7412, 0.0395, 0.8564], ["O", 0.5205, 0.6625, 0.5552], ["O", 0.9427, 0.4859, 0.4748], ["Y", 0.804, 0.6605, 0.9133], ["Al", 0.8868, 0.8898, 0.5139], ["O", 0.3083, 0.4741, 0.6545], ["O", 0.4, 0.073, 0.737], ["O", 0.9409, 0.268, 0.9619], ["O", 0.6213, 0.1385, 0.4599], ["Al", 0.3893, 0.1002, 0.9222], ["Al", 0.5196, 0.8456, 0.9016], ["Al", 0.4787, 0.3035, 0.8104], ["O", 0.8757, 0.0324, 0.7679], ["O", 0.523, 0.011, 0.9031], ["Al", 0.8767, 0.403, 0.5137], ["O", 0.7057, 0.2602, 0.9008], ["O", 0.1945, 0.7475, 0.904], ["O", 0.0854, 0.914, 0.6325], ["O", 0.9206, 0.8151, 0.8833], ["Al", 0.656, 0.8818, 0.6536], ["O", 0.117, 0.5012, 0.8886], ["O", 0.261, 0.2855, 0.4884], ["Al", 0.6514, 0.9923, 0.5776], ["Al", 0.7339, 0.1664, 0.6547], ["Y", 0.377, 0.9838, 0.8134], ["O", 0.6418, 0.622, 0.4613], ["Al", 0.3974, 0.0487, 0.5439], ["O", 0.9874, 0.3317, 0.5456], ["Al", 0.2764, 0.7468, 0.855], ["Y", 0.9178, 0.3327, 0.7474], ["O", 0.4754, 0.5677, 0.8807], ["O", 0.9204, 0.9806, 0.4714], ["Al", 0.0779, 0.146, 0.8119], ["O", 0.4328, 0.0135, 0.4903], ["O", 0.7567, 0.2588, 0.6081], ["O", 0.1465, 0.7164, 0.5731], ["O", 0.4887, 0.6032, 0.6963]]}, "structure_after_r2scan": {"lattice_angstrom": [[10.88, 0.0, 0.0], [0.0, 10.88, 0.0], [0.0, 0.0, 30.866]], "sites_fractional": [["Si", 0.012, 0.0247, 0.4345], ["Si", 0.2203, 0.2266, 0.4412], ["Si", 0.016, 0.5223, 0.4328], ["Si", 0.2221, 0.7277, 0.4388], ["Si", 0.5087, 0.0337, 0.4451], ["Si", 0.7259, 0.2303, 0.4413], ["Si", 0.5338, 0.5105, 0.4476], ["Si", 0.7425, 0.7189, 0.4451], ["Si", 0.125, 0.3719, 0.3956], ["Si", 0.3722, 0.1295, 0.3973], ["Si", 0.1242, 0.876, 0.3955], ["Si", 0.3813, 0.6202, 0.4032], ["Si", 0.6247, 0.3748, 0.3977], ["Si", 0.8705, 0.1326, 0.3946], ["Si", 0.6252, 0.8763, 0.4063], ["Si", 0.8722, 0.6292, 0.3929], ["Si", 0.9984, 0.2533, 0.351], ["Si", 0.2523, 0.0003, 0.3524], ["Si", 0.9998, 0.7537, 0.3509], ["Si", 0.2557, 0.4999, 0.3542], ["Si", 0.498, 0.2518, 0.3527], ["Si", 0.7458, 0.996, 0.3547], ["Si", 0.5022, 0.7511, 0.3569], ["Si", 0.7487, 0.4979, 0.3519], ["Si", 0.125, 0.125, 0.3084], ["Si", 0.375, 0.375, 0.3084], ["Si", 0.125, 0.625, 0.3084], ["Si", 0.375, 0.875, 0.3084], ["Si", 0.625, 0.125, 0.3084], ["Si", 0.875, 0.375, 0.3084], ["Si", 0.625, 0.625, 0.3084], ["Si", 0.875, 0.875, 0.3084], ["Si", 0.0, 0.0, 0.2644], ["Si", 0.25, 0.25, 0.2644], ["Si", 0.0, 0.5, 0.2644], ["Si", 0.25, 0.75, 0.2644], ["Si", 0.5, 0.0, 0.2644], ["Si", 0.75, 0.25, 0.2644], ["Si", 0.5, 0.5, 0.2644], ["Si", 0.75, 0.75, 0.2644], ["Si", 0.125, 0.375, 0.2203], ["Si", 0.375, 0.125, 0.2203], ["Si", 0.125, 0.875, 0.2203], ["Si", 0.375, 0.625, 0.2203], ["Si", 0.625, 0.375, 0.2203], ["Si", 0.875, 0.125, 0.2203], ["Si", 0.625, 0.875, 0.2203], ["Si", 0.875, 0.625, 0.2203], ["Si", 0.0, 0.25, 0.1762], ["Si", 0.25, 0.0, 0.1762], ["Si", 0.0, 0.75, 0.1762], ["Si", 0.25, 0.5, 0.1762], ["Si", 0.5, 0.25, 0.1762], ["Si", 0.75, 0.0, 0.1762], ["Si", 0.5, 0.75, 0.1762], ["Si", 0.75, 0.5, 0.1762], ["Si", 0.125, 0.125, 0.1322], ["Si", 0.375, 0.375, 0.1322], ["Si", 0.125, 0.625, 0.1322], ["Si", 0.375, 0.875, 0.1322], ["Si", 0.625, 0.125, 0.1322], ["Si", 0.875, 0.375, 0.1322], ["Si", 0.625, 0.625, 0.1322], ["Si", 0.875, 0.875, 0.1322], ["Si", 0.0054, 0.9916, 0.0878], ["Si", 0.2459, 0.2538, 0.0898], ["Si", 0.0025, 0.4976, 0.0876], ["Si", 0.2543, 0.7472, 0.0857], ["Si", 0.5011, 0.9994, 0.0866], ["Si", 0.7518, 0.2463, 0.0867], ["Si", 0.505, 0.4961, 0.0879], ["Si", 0.7465, 0.7537, 0.0882], ["Si", 0.1267, 0.3742, 0.0418], ["Si", 0.3682, 0.1287, 0.0474], ["Si", 0.1286, 0.8682, 0.0391], ["Si", 0.3895, 0.6255, 0.0426], ["Si", 0.6234, 0.367, 0.0411], ["Si", 0.8769, 0.1131, 0.045], ["Si", 0.6288, 0.8788, 0.0398], ["Si", 0.87, 0.6212, 0.0469], ["Si", 0.0156, 0.2212, 0.003], ["Si", 0.2317, 0.0285, 0.0005], ["Si", 0.973, 0.7548, 0.0006], ["Si", 0.2838, 0.4787, 0.0026], ["Si", 0.4726, 0.2588, 0.9998], ["Si", 0.7805, 0.9765, 0.9948], ["Si", 0.5324, 0.7306, 0.9956], ["Si", 0.7312, 0.5172, 0.0013], ["Y", 0.3929, 0.6303, 0.7653], ["Al", 0.1436, 0.5463, 0.7942], ["O", 0.0654, 0.2192, 0.7594], ["O", 0.349, 0.2548, 0.9021], ["Al", 0.7547, 0.3571, 0.8496], ["Y", 0.1831, 0.3065, 0.5491], ["O", 0.7673, 0.645, 0.7141], ["O", 0.6873, 0.701, 0.6412], ["O", 0.2747, 0.2576, 0.6756], ["Al", 0.8317, 0.3288, 0.9296], ["O", 0.2884, 0.049, 0.8749], ["O", 0.509, 0.3877, 0.5843], ["O", 0.805, 0.8734, 0.6891], ["O", 0.6079, 0.392, 0.8247], ["O", 0.4139, 0.8267, 0.7601], ["O", 0.297, 0.4877, 0.5519], ["Y", 0.4933, 0.3583, 0.6565], ["Al", 0.354, 0.622, 0.667], ["Y", 0.7323, 0.6694, 0.5631], ["O", 0.0318, 0.8598, 0.5419], ["O", 0.2779, 0.9253, 0.678], ["O", 0.05, 0.438, 0.6938], ["O", 0.4255, 0.8173, 0.8567], ["Al", 0.1314, 0.6208, 0.9265], ["Al", 0.044, 0.3866, 0.8592], ["O", 0.7905, 0.4682, 0.5546], ["Al", 0.7678, 0.097, 0.7988], ["Y", 0.6683, 0.7934, 0.7552], ["O", 0.1257, 0.2498, 0.8535], ["O", 0.3567, 0.6789, 0.6152], ["O", 0.5064, 0.1738, 0.959], ["O", 0.0813, 0.2396, 0.6269], ["O", 0.6387, 0.0647, 0.7663], ["Y", 0.0076, 0.8584, 0.7887], ["Y", 0.6346, 0.2772, 0.5473], ["O", 0.0264, 0.4398, 0.8051], ["O", 0.1933, 0.8559, 0.8253], ["O", 0.3343, 0.881, 0.5588], ["O", 0.8021, 0.8222, 0.8036], ["O", 0.2437, 0.1252, 0.7981], ["O", 0.5777, 0.637, 0.7909], ["Al", 0.1068, 0.5917, 0.7131], ["Al", 0.1606, 0.3698, 0.6542], ["Y", 0.9171, 0.3582, 0.6076], ["Al", 0.6689, 0.097, 0.9037], ["O", 0.2685, 0.6112, 0.8232], ["O", 0.1051, 0.4583, 0.6054], ["O", 0.4654, 0.1595, 0.8293], ["O", 0.2518, 0.7808, 0.4864], ["Al", 0.1933, 0.81, 0.5361], ["O", 0.8151, 0.7406, 0.4925], ["O", 0.7494, 0.5351, 0.8614], ["Al", 0.858, 0.7235, 0.6694], ["Al", 0.6001, 0.5535, 0.8398], ["O", 0.4831, 0.2965, 0.7489], ["O", 0.5465, 0.0899, 0.5585], ["Al", 0.7936, 0.8777, 0.8572], ["Y", 0.2029, 0.081, 0.6351], ["O", 0.2303, 0.4919, 0.7479], ["O", 0.873, 0.8575, 0.9819], ["O", 0.2426, 0.5421, 0.9567], ["Al", 0.8992, 0.0027, 0.7108], ["O", 0.7666, 0.9036, 0.5486], ["O", 0.5498, 0.8721, 0.6936], ["O", 0.1185, 0.6225, 0.4482], ["O", 0.8566, 0.1469, 0.6871], ["O", 0.6787, 0.799, 0.8881], ["Al", 0.5425, 0.1485, 0.7323], ["Al", 0.0272, 0.7908, 0.5955], ["O", 0.117, 0.1199, 0.986], ["O", 0.8902, 0.7186, 0.6086], ["O", 0.0451, 0.9249, 0.7189], ["O", 0.1179, 0.1186, 0.4534], ["Al", 0.4414, 0.7679, 0.5794], ["O", 0.672, 0.4369, 0.6629], ["O", 0.2848, 0.1284, 0.571], ["Al", 0.4047, 0.9199, 0.7126], ["O", 0.7911, 0.4703, 0.9548], ["O", 0.8078, 0.2595, 0.8035], ["O", 0.0644, 0.6603, 0.7647], ["O", 0.3833, 0.376, 0.9837], ["O", 0.2973, 0.0017, 0.9546], ["O", 0.24, 0.6925, 0.6983], ["O", 0.0019, 0.6709, 0.956], ["Al", 0.651, 0.5843, 0.6804], ["O", 0.6469, 0.6331, 0.9811], ["O", 0.4831, 0.7841, 0.9506], ["Y", 0.3377, 0.4491, 0.8937], ["Al", 0.2282, 0.5637, 0.5956], ["Y", 0.1209, 0.9392, 0.8889], ["Al", 0.1356, 0.8347, 0.682], ["Al", 0.4554, 0.4982, 0.5453], ["O", 0.7484, 0.0385, 0.9488], ["O", 0.0194, 0.7003, 0.6796], ["O", 0.5119, 0.4423, 0.4953], ["O", 0.7683, 0.2899, 0.489], ["O", 0.7067, 0.0055, 0.6289], ["O", 0.8994, 0.366, 0.8798], ["O", 0.0195, 0.021, 0.8354], ["O", 0.5887, 0.1863, 0.6783], ["Y", 0.2699, 0.2694, 0.7477], ["Al", 0.2972, 0.2046, 0.8498], ["O", 0.5618, 0.8574, 0.5983], ["O", 0.3371, 0.3558, 0.8209], ["O", 0.7459, 0.0354, 0.8536], ["O", 0.5229, 0.6471, 0.5527], ["O", 0.951, 0.4783, 0.4765], ["Y", 0.8103, 0.6599, 0.9126], ["Al", 0.8887, 0.8781, 0.5132], ["O", 0.2938, 0.4812, 0.6483], ["O", 0.4041, 0.0678, 0.7346], ["O", 0.9426, 0.2642, 0.9605], ["O", 0.6186, 0.1345, 0.4595], ["Al", 0.3941, 0.1003, 0.921], ["Al", 0.5252, 0.8447, 0.9006], ["Al", 0.4877, 0.3028, 0.807], ["O", 0.8797, 0.0256, 0.7663], ["O", 0.5282, 0.0103, 0.9013], ["Al", 0.8775, 0.3916, 0.5128], ["O", 0.7099, 0.2575, 0.8985], ["O", 0.1998, 0.7479, 0.9026], ["O", 0.0863, 0.902, 0.6305], ["O", 0.9265, 0.8136, 0.8809], ["Al", 0.6539, 0.8645, 0.6518], ["O", 0.1207, 0.5037, 0.8869], ["O", 0.261, 0.2826, 0.4872], ["Al", 0.6519, 0.9787, 0.5763], ["Al", 0.7296, 0.151, 0.6517], ["Y", 0.3845, 0.9813, 0.8119], ["O", 0.6395, 0.615, 0.4594], ["Al", 0.3936, 0.0352, 0.5425], ["O", 0.9815, 0.3082, 0.5443], ["Al", 0.2818, 0.7461, 0.8538], ["Y", 0.9278, 0.3391, 0.7489], ["O", 0.4834, 0.5618, 0.8774], ["O", 0.9251, 0.9766, 0.4731], ["Al", 0.0865, 0.146, 0.8105], ["O", 0.4281, 0.0078, 0.4882], ["O", 0.751, 0.2371, 0.6034], ["O", 0.1511, 0.6973, 0.5762], ["O", 0.489, 0.5864, 0.6955]]}, "definitions": "The barrier for holes is the channel's valence edge less the insulator's, and that for electrons is the insulator's conduction edge less the channel's. By our own rule, the glass's valence edge passes over one filled level for every 20 anions, which in oxides usually puts it 0.2 to 0.7 eV under the highest, and with nitrogen can put it further. Its conduction edge passes over up to as many empty levels that are spread over fewer than ten atoms.", "run_times": ["r²SCAN and HSE06 on the channel's crystal in our DFT code (8 atoms): 26 s on 16 vCPUs (Intel Xeon).", "melt, quench and vibrations of the glass with PET-MAD, 6 runs (115 atoms): 1,015 to 2,264 s each on 4 vCPUs (AMD EPYC, Intel Xeon).", "r²SCAN relaxation of the glass in our DFT code, 6 runs (115 atoms): 102 to 998 s each on 16 vCPUs (AMD EPYC, Intel Xeon).", "levels of the glass in our DFT code, once with HSE06 and twice with dielectric-dependent PBE0, 6 runs (115 atoms): 194 to 282 s each on 16 vCPUs (AMD EPYC, Intel Xeon).", "melt and quench of the insulator on the channel with PET-MAD, 10 runs (229 atoms): 695 to 1,360 s each on 16 vCPUs (AMD EPYC, Intel Xeon).", "r²SCAN relaxation of the stack in our DFT code, 10 runs (229 atoms): 89 to 233 s each on 16 vCPUs (AMD EPYC, Intel Xeon)."]}